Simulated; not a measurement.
{"formula": "BaAg3Te3", "space_group": "P6_3/m", "property": "band gap", "method": {"name": "HSE06, without phonons or spin–orbit coupling", "program": "dft", "known_error": "In our tests HSE06 closed several narrow gaps, of up to 0.3 eV, and an optical one of 0.75 eV. A zero can also be false where the real crystal has a lower symmetry."}, "notes": ["The calculation keeps the crystal's symmetry, so it could miss a gap that needs orbitals or charges to order, or atoms to pair."], "values": {"band_gap_eV": 0.0, "band_gap_with_spin_orbit_eV": null}, "structure": {"cell": {"a": 10.642, "c": 4.638}, "sites": [["Ag", "6h", 0.4301, 0.0428, 0.25], ["Ba", "2c", "1/3", "2/3", 0.25], ["Te", "6h", 0.3812, 0.2791, 0.25]], "relaxed_in": "r²SCAN+rVV10", "starting_structure": "a calculated one from the Alexandria database"}, "ground_state": {"method": "r²SCAN+rVV10", "program": "dft", "energy_above_hull_meV_per_atom": 103, "band_gap_eV": 0.0, "band_gap_with_spin_orbit_eV": 0.0, "magnetic_order": "none"}, "notes_on_the_results": {"notes": ["HSE06 with spin–orbit coupling wasn't run, since so plain a metal would have no gap with it either."]}, "run_times": {"this_property": ["HSE06 single point with band energies (14 atoms, 54 k-points, bands at 6 k-points): 85 s on 16 vCPUs (Intel Xeon).", "HSE06 single point (14 atoms, 54 k-points): 2.4 min on 16 vCPUs (AMD EPYC).", "Together these used 61 vCPU-minutes."]}}